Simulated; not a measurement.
{"title": "H₂O replacing F on (*Si)₂(*SiF)SiF, with a second H₂O as the proton's relay, on Si(100)-(2×1), with one F on each dimer atom", "sort": "exchange of an end group", "process": "chemical etching, by neutral molecules or atoms in a vacuum, with no ions, light or solvent", "equation": "(*Si)₂(*SiF)SiF + H₂O(g) + H₂O(g) → (*Si)₂(*SiF)Si(OH) + HF(g) + H₂O(g)", "notation": "A star marks an atom that is bound to the rest of the solid, a dot a dangling bond, and (g) one molecule or atom in the gas.", "surface": "Si(100)-(2×1), with one F on each dimer atom.", "molecules": ["H₂O, water"], "series": [{"series": "A molecule breaks one of a surface atom's bonds (the etchant: H₂O; the surface: Si(100)-(2×1), with one F on each dimer atom; the site: 1; the bond: to F; the atom's end groups: F; the atom's bonds to the solid: 3)", "what_changes": "the proton's relay", "here": "H₂O"}, {"series": "A molecule breaks one of a surface atom's bonds (the etchant: H₂O; the proton's relay: H₂O; the atom's end groups: F; the atom's bonds to the solid: 3; the kind of bond: an end group's)", "what_changes": "the surface and its site", "here": "Si(100)-(2×1), with one F on each dimer atom; site 1; (*Si)₂(*SiF)SiF; bond to F"}, {"series": "A molecule breaks one of a surface atom's bonds (the etchant: H₂O; the proton's relay: H₂O; the surface: Si(100)-(2×1), with one X on each dimer atom; the site: 1; the bond: to X; the atom's end groups: X; the atom's bonds to the solid: 3)", "what_changes": "the halogen X", "here": "F"}], "method": {"slab": "The slab was cut from the bulk crystal, with 7 atomic layers and an H-capped back. The lowest 2 layers and their H are held. For this record DFT relaxed all but the 32 held atoms of the slab's 80 (Si₅₆H₁₆F₈), in a periodic cell of 10.87 by 10.87 Å at 90° (1.18 nm²) that is 25 Å high. The cell's sides and the held atoms' places were set beforehand, with our DFT code, another plane-wave PAW code.", "dft": "Plane-wave PAW DFT in VASP 6.6.1, with a cutoff of 500 eV, a 2×2 mesh of k-points shifted from Γ by 0.5 and 0.5 of a step, Gaussian smearing of 0.01 eV and a dipole correction. Each gas is one molecule in a box, at the same cutoff. The PAW datasets are VASP's F_GW_new, H_GW, O_GW_new and Si, whose projectors are applied in real space on slabs. Structures were converged on r²SCAN+rVV10's own forces, to 0.03 eV/Å unless a doubt says otherwise, by our optimiser, in which a learned potential only chooses the next point. Each energy is then a single point from a fresh start, with its total moment held at a whole number. Where a closed shell on a slab had orbitals that polarise easily, or a narrow gap, a start with opposed moments was tried too, and a triplet if that won, if the gap was narrow or, in r²SCAN+rVV10, if one atom had filled and empty levels close together. A molecule with a small gap was tried at other total moments. Other methods began from r²SCAN+rVV10's moments, and on a slab kept an open shell's total. The lowest state is given, and that search can miss a lower one. The values in HSE06-D3(BJ), rev-vdW-DF2 and RPBE are such single points on r²SCAN+rVV10's structures, and not those methods' own minima or saddles. RPBE has no dispersion term, so can put a state that dispersion binds, as it does a large adsorbed molecule, far too high. Short launches in RPBE start each run, seed its spins, and print the charges of r²SCAN+rVV10's orbitals, which they then hold still. Their energies and forces, of which VASP can warn, aren't used. HSE06's exact exchange is on VASP's coarser grid (PRECFOCK = Fast), which by an estimate puts about 1% of such cases off by 0.02 to 0.05 eV, or over 10% of a small value.", "search": "Paths were searched with the potential PET-MAD (PET-MAD-S 1.6, learned from r²SCAN without spin), with D3(BJ) added. From 1 choice of reacting atoms it relaxed 179 poses with the bonds half made, tried to climb from 26 of them to saddles, and drove the bonds from 16 other starts, and found 38 paths, repeats included. 7 of the lowest paths were then tried in DFT. The record gives one that runs downhill from the gas if there is one, and otherwise the lowest, preferring those without side reactions. Each saddle has a negative curvature in DFT, and was followed down on both sides. A lower path, or another reaction altogether, may exist. Any barrier between the gas and the path's start wasn't searched for in DFT. Beside those counts, a second search from 37 new starts, with another learned potential, offered DFT two further paths. The path that is given came from it. The lowest product was also sought by a second search, from new starts.", "clusters": "A value “on a cluster” is the slab's in HSE06-D3(BJ), plus the named method's less HSE06-D3(BJ)'s on H13FO2Si4, which is cut from each structure around the reacting atoms, with H on its 9 cut bonds. A gas is its own cluster. Those runs are PySCF's, all-electron and scalar-relativistic (X2C), with density fitting and no counterpoise correction. The functionals are in x2c-TZVPPall with added diffuse functions, and the VV10 and rVV10 terms are evaluated on densities that were converged without them. CCSD(T) is on restricted Hartree–Fock orbitals in x2c-TZVPPall, with a frozen core, and without the empty natural orbitals that MP2 and HSE06 hardly fill. MP2 adds those orbitals and the step to x2c-QZVPPall with diffuse functions, without extrapolating. Whatever the cluster leaves out, such as most of a molecule's binding by dispersion, stays the hybrid's. As a test of the cut, the change from r²SCAN+rVV10 to HSE06-D3(BJ) in the reaction energy differs by 0.00 eV between cluster and slab, or 1% of that value. In six steps of deposition, ωB97M-V's values on a cluster lay a mean 0.07 eV (6%) from its values on the whole slab in our DFT code, mostly binding more, and 0.19 eV (25%) for one adsorption.", "zero_point_terms": "They are harmonic, from the vibrations of 11 atoms at and around the reacting bonds, with all the others held. DFT's are from central differences of 0.03 Å, which soften the turning of an X–H, so that a free H₂'s or HF's reads up to about 200i cm⁻¹. "}, "known_errors": ["Where 17 saddles from the same search were set against experiments, mostly for small molecules on silicon and metals, r²SCAN+rVV10's energy from the gas was off by 0.38 eV on average (70% of their mean size), and too low in 16. Against seven measured activation energies of eliminations from silanes, halodisilanes and germanes in the gas, r²SCAN+rVV10 with zero-point terms was off by 0.18 eV on average (8%), and missed our mark on the changes between like reactions (0.28 eV off, or about 100% of their mean size). On those molecules ωB97M-V (7%) and CCSD(T) (5%) met our marks. The highest step of one atom's removal didn't predict the measured activation energies of eight whole etches of Si and SiO₂, and missed our mark. Three of those, all by halogens or their atoms, had a stage for which no path to a stable product was found, and the other five were off by 0.8 eV on average (about 80%). These checks, and any counts of repeated searches, are from calculations in our DFT code, another code. The quickest 26 of 28 steps that were searched afresh in both codes had the same sort of outcome, though in one a search found only a part of the path. Their r²SCAN+rVV10 barriers and other energies differed by a mean 0.018 eV (under 2%), and by at most 0.05 eV but for two reaction energies (0.13 and 0.28 eV), whose searches probably found different products. The other 2 weren't compared.", "In a random 44 steps with a whole barrier, a harder search from another seed moved that by a mean 0.04 eV (3%), and lowered no highest saddle by over 0.05 eV, but in two it found only a barrier 0.3 or 0.5 eV (5 or 48%) higher. Of eight with a partial or stray path, it lowered one by 1.05 eV (75% of those barriers' mean). Of 11 with no barrier, it gave a saddle in one. ", "Energies are electronic ones, extrapolated to no smearing, with no zero-point, thermal or entropy terms and no spin–orbit coupling. They hold for this slab and coverage, and the slab's size wasn't varied for this case."], "doubts": ["Some of these results are doubtful; see the notes after them."], "reacting_bonds": {"mechanism_searched": "The reacting Si atom gains OH, and the F atom from which it parts gains H. The proton goes by way of a second H₂O, which takes it and gives up one of its own.", "site_and_mechanism": "by a relay", "bonds_to_form": ["Si49–O81", "O84–H82", "F73–H85"], "bonds_to_break": ["O81–H82", "O84–H85", "Si49–F73"]}, "outcome": "Two saddles were found on the path. The step's largest rise is from the adsorbed complex to the products apart.", "values": [{"quantity": "barrier, for a part of the step", "definition": "The energy of saddle 2 less that of the adsorbed complex. It's the path's largest rise from a minimum to a later saddle. The path itself starts 0.07 eV above the latter, and no barrier between those two was calculated.", "eV": {"r²SCAN+rVV10": 0.38, "CCSD(T) on a cluster": 0.59, "HSE06-D3(BJ)": 0.42, "rev-vdW-DF2": 0.32, "RPBE": 0.44, "ωB97M-V on a cluster": 0.49}, "agreement": "The slab's 3 methods with dispersion span 0.10 eV, or 26% of r²SCAN+rVV10's value.", "zero_point_term_to_add_eV": {"r²SCAN+rVV10": 0.01}}, {"quantity": "saddle's energy from the gas, for a part of the step", "definition": "The energy of saddle 2 less that of the reactants apart. It's negative where the saddle lies below the gas's level.", "eV": {"r²SCAN+rVV10": -0.82, "CCSD(T) on a cluster": -0.4, "HSE06-D3(BJ)": -0.59, "rev-vdW-DF2": -0.74, "RPBE": 0.32, "ωB97M-V on a cluster": -0.57}, "agreement": "The slab's 3 methods with dispersion agree on the sign, and span 0.23 eV, or 28% of r²SCAN+rVV10's value. RPBE, without dispersion, has the opposite sign to r²SCAN+rVV10.", "zero_point_term_to_add_eV": {"r²SCAN+rVV10": 0.17}}, {"quantity": "reverse barrier, for a part of the step", "definition": "The energy of saddle 2 less that of the path's end. It's the largest such rise on the way back from the path's end.", "eV": {"r²SCAN+rVV10": 0.14, "CCSD(T) on a cluster": 0.27, "HSE06-D3(BJ)": 0.19, "rev-vdW-DF2": 0.11, "RPBE": 0.2, "ωB97M-V on a cluster": 0.2}, "agreement": "The slab's 3 methods with dispersion span 0.08 eV, or 57% of r²SCAN+rVV10's value.", "zero_point_term_to_add_eV": {"r²SCAN+rVV10": 0.01}}, {"quantity": "largest rise", "definition": "Each method's own largest rise from one state to a later one, between the reactants and the products, among the states that it calculated. In r²SCAN+rVV10 it's from the adsorbed complex to the products apart.", "eV": {"r²SCAN+rVV10": 1.48, "CCSD(T) on a cluster": 1.27, "HSE06-D3(BJ)": 1.25, "rev-vdW-DF2": 1.33, "RPBE": 0.46, "ωB97M-V on a cluster": 1.34}, "agreement": "The slab's 3 methods with dispersion span 0.23 eV, or 16% of r²SCAN+rVV10's value.", "zero_point_term_to_add_eV": {"r²SCAN+rVV10": -0.18}}, {"quantity": "adsorption energy", "definition": "The energy of the adsorbed complex less that of the reactants apart. It's negative where the gas binds, before it reacts. Only places near the reacting sites were searched.", "eV": {"r²SCAN+rVV10": -1.19, "CCSD(T) on a cluster": -1.0, "HSE06-D3(BJ)": -1.01, "rev-vdW-DF2": -1.06, "RPBE": -0.12, "ωB97M-V on a cluster": -1.06}, "agreement": "The slab's 3 methods with dispersion agree on the sign, and span 0.18 eV, or 15% of r²SCAN+rVV10's value. RPBE, without dispersion, has the same sign as r²SCAN+rVV10.", "zero_point_term_to_add_eV": {"r²SCAN+rVV10": 0.15}}, {"quantity": "reaction energy", "definition": "The energy of the products apart less that of the reactants apart. It's negative where the step releases energy. The surface after was relaxed from this path's end, and may not be in its lowest form.", "eV": {"r²SCAN+rVV10": 0.29, "CCSD(T) on a cluster": 0.27, "HSE06-D3(BJ)": 0.25, "rev-vdW-DF2": 0.26, "RPBE": 0.34, "ωB97M-V on a cluster": 0.28}, "agreement": "The slab's 3 methods with dispersion agree on the sign, and span 0.04 eV, or 14% of r²SCAN+rVV10's value. RPBE, without dispersion, has the same sign as r²SCAN+rVV10.", "zero_point_term_to_add_eV": {"r²SCAN+rVV10": -0.02}}, {"quantity": "reaction energy before anything leaves", "definition": "The energy of the path's end less that of the reactants apart.", "eV": {"r²SCAN+rVV10": -0.96, "CCSD(T) on a cluster": -0.67, "HSE06-D3(BJ)": -0.78, "rev-vdW-DF2": -0.85, "RPBE": 0.12, "ωB97M-V on a cluster": -0.77}, "agreement": "The slab's 3 methods with dispersion agree on the sign, and span 0.18 eV, or 19% of r²SCAN+rVV10's value. RPBE, without dispersion, has the opposite sign to r²SCAN+rVV10.", "zero_point_term_to_add_eV": {"r²SCAN+rVV10": 0.16}}, {"quantity": "desorption energy of what leaves", "definition": "The energy of the products apart less that of the path's end. It includes the surface's relaxation afterwards, and no barrier to it was searched for.", "eV": {"r²SCAN+rVV10": 1.24, "CCSD(T) on a cluster": 0.94, "HSE06-D3(BJ)": 1.02, "rev-vdW-DF2": 1.11, "RPBE": 0.21, "ωB97M-V on a cluster": 1.05}, "agreement": "The slab's 3 methods with dispersion agree on the sign, and span 0.22 eV, or 18% of r²SCAN+rVV10's value. RPBE, without dispersion, has the same sign as r²SCAN+rVV10.", "zero_point_term_to_add_eV": {"r²SCAN+rVV10": -0.19}}], "notes": ["Where two minima follow each other on the path, the saddle between them wasn't located. They can differ in conformation or in bonding.", "A separate search over sites and conformers found no product of this equation alone that lies more than 0.05 eV below this path's.", "No rate is given, since the barrier or the vibrations that were calculated don't support one."], "states": {"about": "All of these are r²SCAN+rVV10's, unless a key names another method. An atom's number is its place in the cell, and a bonded neighbour is any atom within about 1.3 times the sum of the covalent radii, which at a saddle can be a mere contact. Energies count from the surface before the step, with any arriving gas far away. An imaginary wavenumber is from DFT's curvature along a direction that the optimiser's model gave, so its size is roughly a lower limit. Stiff vibrations are the harmonic ones above 1300 cm⁻¹, of the atoms around the reacting bonds alone. A slab's gap and edges are those of the whole thin slab at its k-points, surface states and underside included, so they aren't the material's own. Those points omit Γ, so they can overstate even the slab's gap, and serve only to compare states. Where a molecule has no bound empty level, its LUMO is a state of its box. The dipole is the whole cell's, and is positive where its positive end is on top. Bader's charges are left out where their basins were doubtful, and on a slab with covalent bonds between like atoms, where their signs can mislead. Hirshfeld's are on another scale, and are usually several times smaller. ", "in_order": [{"state": "the surface before the step", "is": "a minimum", "lengths_Å": {"Si49–F73": 1.6}, "bonded_neighbours_Å": {"Si49": "F73 1.60, Si41 2.35, Si48 2.35, Si52 2.42", "F73": "Si49 1.60"}, "hirshfeld_charges_e": {"Si49": 0.19, "F73": -0.18}, "gap_eV": {"r²SCAN+rVV10": 1.43, "HSE06-D3(BJ)": 1.88}, "band_edges_from_the_vacuum_eV": {"r²SCAN+rVV10": {"highest_filled": -6.77, "lowest_empty": -5.34}, "HSE06-D3(BJ)": {"highest_filled": -7.12, "lowest_empty": -5.24}}, "dipole_e_Å": -1.02}, {"state": "the first arriving gas", "is": "a molecule of H₂O", "lengths_Å": {"O81–H82": 0.96}, "stiff_vibrations_per_cm": [1629, 3778, 3882], "bonded_neighbours_Å": {"O81": "H82 0.96, H83 0.96", "H82": "O81 0.96"}, "hirshfeld_charges_e": {"O81": -0.31, "H82": 0.15}, "homo_lumo_gap_eV": {"r²SCAN+rVV10": 7.19, "HSE06-D3(BJ)": 7.95}}, {"state": "the second arriving gas", "is": "a molecule of H₂O", "lengths_Å": {"O84–H85": 0.96}, "stiff_vibrations_per_cm": [1629, 3778, 3882], "bonded_neighbours_Å": {"O84": "H85 0.96, H86 0.96", "H85": "O84 0.96"}, "hirshfeld_charges_e": {"O84": -0.31, "H85": 0.15}, "homo_lumo_gap_eV": {"r²SCAN+rVV10": 7.19, "HSE06-D3(BJ)": 7.95}}, {"state": "the adsorbed complex", "is": "a minimum off the path, the lowest that was found with the gas whole, which may lie at another site", "energy_eV": -1.19, "lengths_Å": {"O84–H82": 2.03, "O81–H82": 0.98, "O84–H85": 0.97, "O81–Si46": 2.98, "O81–Si41": 2.99}, "stiff_vibrations_per_cm": [1625, 1647, 3562, 3724, 3793, 3812], "bonded_neighbours_Å": {"Si41": "Si50 2.35, Si49 2.35, Si37 2.37, Si34 2.37", "Si46": "Si51 2.34, Si54 2.35, Si35 2.37, Si34 2.37", "O81": "H83 0.96, H82 0.98", "H82": "O81 0.98", "O84": "H85 0.97, H86 0.97", "H85": "O84 0.97"}, "hirshfeld_charges_e": {"Si41": 0.0, "Si46": 0.0, "O81": -0.25, "H82": 0.12, "O84": -0.25, "H85": 0.14}, "gap_eV": {"r²SCAN+rVV10": 1.43, "HSE06-D3(BJ)": 1.88}, "dipole_e_Å": -0.55}, {"state": "the path's start", "is": "a minimum", "energy_eV": -1.12, "lengths_Å": {"Si49–O81": 2.84, "O84–H82": 2.11, "F73–H85": 2.62, "O81–H82": 0.97, "O84–H85": 0.97, "Si49–F73": 1.61}}, {"state": "saddle 1", "is": "a saddle", "energy_eV": -0.88, "lengths_Å": {"Si49–O81": 1.99, "O84–H82": 1.58, "F73–H85": 2.5, "O81–H82": 1.02, "O84–H85": 0.97, "Si49–F73": 1.65}, "angles_deg": {"H82–O81–Si49": 108, "F73–Si49–O81": 78, "O81–H82–O84": 168, "H85–O84–H82": 118, "O84–H85–F73": 97, "Si49–F73–H85": 121}, "stiff_vibrations_per_cm": [1615, 1639, 2855, 3725, 3766, 3825], "bonded_neighbours_Å": {"Si49": "F73 1.65, O81 1.99, Si48 2.36, Si41 2.42, Si52 2.48", "F73": "Si49 1.65", "O81": "H83 0.97, H82 1.02, Si49 1.99", "H82": "O81 1.02", "O84": "H86 0.96, H85 0.97", "H85": "O84 0.97"}, "hirshfeld_charges_e": {"Si49": 0.2, "F73": -0.19, "O81": -0.17, "H82": 0.12, "O84": -0.22, "H85": 0.14}, "gap_eV": {"r²SCAN+rVV10": 1.35, "HSE06-D3(BJ)": 1.8}, "dipole_e_Å": -0.53}, {"state": "intermediate 1", "is": "a minimum", "energy_eV": -0.98, "lengths_Å": {"Si49–O81": 1.82, "O84–H82": 1.41, "F73–H85": 2.34, "O81–H82": 1.07, "O84–H85": 0.97, "Si49–F73": 1.7}}, {"state": "intermediate 2", "is": "a minimum", "energy_eV": -0.82, "lengths_Å": {"Si49–O81": 1.67, "O84–H82": 0.99, "F73–H85": 1.33, "O81–H82": 2.81, "O84–H85": 1.08, "Si49–F73": 1.87}}, {"state": "saddle 2", "is": "a saddle", "energy_eV": -0.82, "lengths_Å": {"Si49–O81": 1.67, "O84–H82": 0.98, "F73–H85": 1.25, "O81–H82": 2.8, "O84–H85": 1.13, "Si49–F73": 1.95}, "angles_deg": {"H82–O81–Si49": 98, "F73–Si49–O81": 82, "O81–H82–O84": 88, "H85–O84–H82": 109, "O84–H85–F73": 174, "Si49–F73–H85": 111}, "stiff_vibrations_per_cm": [1457, 1657, 1707, 3502, 3536, 3761], "bonded_neighbours_Å": {"Si49": "O81 1.67, F73 1.95, Si48 2.36, Si41 2.37, Si52 2.51", "F73": "H85 1.25, Si49 1.95", "O81": "H83 0.96, Si49 1.67", "H82": "O84 0.98", "O84": "H86 0.98, H82 0.98, H85 1.13", "H85": "O84 1.13, F73 1.25"}, "hirshfeld_charges_e": {"Si49": 0.18, "F73": -0.17, "O81": -0.29, "H82": 0.17, "O84": -0.11, "H85": 0.12}, "gap_eV": {"r²SCAN+rVV10": 1.4, "HSE06-D3(BJ)": 1.86}, "dipole_e_Å": -0.48}, {"state": "the path's end", "is": "a minimum", "energy_eV": -0.96, "lengths_Å": {"Si49–O81": 1.66, "O84–H82": 0.97, "F73–H85": 1.01, "O81–H82": 2.75, "O84–H85": 1.42, "Si49–F73": 2.69}, "stiff_vibrations_per_cm": [1629, 2426, 3682, 3754, 3785], "bonded_neighbours_Å": {"Si49": "O81 1.66, Si48 2.35, Si41 2.36, Si52 2.40", "F73": "H85 1.01", "O81": "H83 0.96, Si49 1.66", "H82": "O84 0.97", "O84": "H82 0.97, H86 0.97", "H85": "F73 1.01"}, "hirshfeld_charges_e": {"Si49": 0.17, "F73": -0.18, "O81": -0.28, "H82": 0.15, "O84": -0.19, "H85": 0.11}, "gap_eV": {"r²SCAN+rVV10": 1.41, "HSE06-D3(BJ)": 1.87}, "dipole_e_Å": -0.58}, {"state": "the surface after the step", "is": "a minimum", "lengths_Å": {"Si49–O81": 1.65}, "stiff_vibrations_per_cm": [3809], "bonded_neighbours_Å": {"Si49": "O81 1.65, Si48 2.35, Si41 2.36, Si52 2.43", "O81": "H83 0.96, Si49 1.65"}, "hirshfeld_charges_e": {"Si49": 0.18, "O81": -0.28}, "gap_eV": {"r²SCAN+rVV10": 1.43, "HSE06-D3(BJ)": 1.88}, "band_edges_from_the_vacuum_eV": {"r²SCAN+rVV10": {"highest_filled": -6.4, "lowest_empty": -4.98}, "HSE06-D3(BJ)": {"highest_filled": -6.76, "lowest_empty": -4.88}}, "dipole_e_Å": -0.78}, {"state": "the first leaving gas", "is": "a molecule of HF", "lengths_Å": {"F73–H85": 0.92}, "stiff_vibrations_per_cm": [4055], "bonded_neighbours_Å": {"F73": "H85 0.92", "H85": "F73 0.92"}, "hirshfeld_charges_e": {"F73": -0.22, "H85": 0.22}, "homo_lumo_gap_eV": {"r²SCAN+rVV10": 9.71, "HSE06-D3(BJ)": 10.73}}, {"state": "the second leaving gas", "is": "a molecule of H₂O", "lengths_Å": {"O84–H82": 0.96}, "stiff_vibrations_per_cm": [1637, 3787, 3890], "bonded_neighbours_Å": {"H82": "O84 0.96", "O84": "H86 0.96, H82 0.96"}, "hirshfeld_charges_e": {"H82": 0.15, "O84": -0.31}, "homo_lumo_gap_eV": {"r²SCAN+rVV10": 7.19, "HSE06-D3(BJ)": 7.96}}]}, "structures": {"about": "Positions in Å of the reacting groups and the atoms that hold them, with the vacuum along +z. The minima and saddles are r²SCAN+rVV10's. The slab is periodic in its plane, so two bonded atoms may be printed a cell apart.", "the path's start": "Si41 4.15 6.74 13.68; Si48 1.40 4.04 13.81; Si49 3.24 4.99 14.94; Si52 4.92 3.25 14.95; F73 2.97 5.64 16.39; O81 2.35 3.04 16.80; H82 1.71 3.69 17.13; H83 2.62 2.50 17.55; O84 0.27 5.15 16.66; H85 0.43 6.08 16.88; H86 -0.66 5.01 16.88", "saddle 1": "Si41 4.12 6.66 13.71; Si48 1.41 4.04 13.73; Si49 3.06 5.01 15.12; Si52 4.87 3.31 14.97; F73 2.52 6.28 16.01; O81 2.54 4.12 16.82; H82 1.63 4.47 17.10; H83 2.58 3.16 16.95; O84 0.28 5.28 17.33; H85 0.29 6.23 17.14; H86 -0.63 4.98 17.23", "saddle 2": "Si41 4.12 6.72 13.79; Si48 1.44 4.02 13.67; Si49 3.02 5.06 15.08; Si52 4.83 3.33 14.89; F73 1.61 6.35 15.47; O81 2.94 4.84 16.74; H82 0.18 4.44 16.95; H83 3.59 4.23 17.10; O84 0.08 5.41 17.02; H85 0.81 5.91 16.32; H86 -0.85 5.64 16.83", "the path's end": "Si41 4.12 6.72 13.77; Si48 1.44 4.03 13.71; Si49 3.23 4.89 14.97; Si52 4.94 3.21 14.88; F73 1.27 6.68 15.37; O81 2.92 5.02 16.60; H82 0.25 4.57 17.11; H83 3.55 4.59 17.18; O84 0.05 5.52 17.13; H85 0.80 6.24 16.15; H86 -0.91 5.60 17.06"}, "notes_on_the_results": {"doubts": ["O81–H82 parted between intermediate 1 and intermediate 2, where no saddle was located, so the saddles given are those of other parts of the step."]}, "run_times": ["search for the step's paths with the learned potential PET-MAD and D3(BJ) (86 atoms): 2,960 s on 16 vCPUs (AMD EPYC).", "starts for a second search with the learned potential PET-MAD and D3(BJ) (86 atoms): 288 s on 8 vCPUs (AMD EPYC).", "searches for saddles and their ends with a learned potential, and not DFT (86 atoms): 109 s on one shared H100.", "single points on a second search's paths with the learned potential PET-MAD and D3(BJ) (86 atoms): 119 s on 4 vCPUs (AMD EPYC).", "search for the lowest product with the learned potential PET-MAD and D3(BJ), 2 runs (83 to 86 atoms): 202 to 207 s each on 16 vCPUs (AMD EPYC).", "first guesses at the step's saddles with the learned potential PET-MAD and D3(BJ) (83 atoms): 262 s on 16 vCPUs (AMD EPYC).", "relaxations with a learned potential, and not DFT (81 atoms): 29 s on one shared H100.", "checks of the proposed structures with the learned potential PET-MAD and D3(BJ) (83 atoms): 36 s on 8 vCPUs (AMD EPYC).", "single points of a molecule or a capped cluster in HSE06-D3(BJ), ωB97M-V, r²SCAN+rVV10, in a triple-zeta basis, in PySCF, 9 runs (2 to 20 atoms): 7 to 329 s each on 8 vCPUs (AMD EPYC).", "CCSD(T) of a molecule or a capped cluster in a triple-zeta basis, with MP2 in a quadruple-zeta one, in PySCF, 5 runs (2 to 15 atoms): 6 to 258 s each on 8 vCPUs (AMD EPYC).", "CCSD(T) of a molecule or a capped cluster in a triple-zeta basis, with MP2 in a quadruple-zeta one, in PySCF, 4 runs (20 atoms): 324 to 494 s each on 16 vCPUs (AMD EPYC)."]}